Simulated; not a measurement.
{"title": "Diffusion of B through Ta₄N₅, as an interstitial", "series": ["B in conducting nitrides, between the sites", "Light impurities in Ta₄N₅, between the sites"], "method": "Plane-wave PAW DFT in VASP 6.6.1, in a neutral periodic cell of the ideal crystal, of fixed size, with no spin–orbit coupling. The supercells have no spin, though PBEsol tested the guest's main structures for a moment. The learned potentials PET-MAD-S 1.6 and PET-OMat-S 1.0 proposed structures and shaped the optimiser's steps, and give none of the values. r²SCAN relaxed them with quicker settings: a coarse 2×2×2 k-mesh, a smearing of 0.2 eV, a cutoff of 400 eV, and softer PAW datasets, some with fewer semicore shells. Those also gave the guest's force constants, by central differences with the host held still. Its final energies are single points at 500 eV, with the recommended or harder datasets, on a 5×5×5 mesh in the coarse mesh's density (Harris's energy), extrapolated from a smearing of 0.1 eV to none. For those each structure was given any symmetry that it had within 0.1 Å, and stretched to those datasets' lattice, which was relaxed at 800 eV. r²SCAN+rVV10, PBEsol and RPBE gave single points at those structures on the coarse mesh, stretched to each one's own lattice (for r²SCAN+rVV10 only to first order, by the pressure), and take r²SCAN's correction for the mesh and its force constants. Each relaxed its own gases and elements.", "search": "Between them the potentials found 77 forms and tried 350 paths. r²SCAN's runs on those that could matter numbered 102 for single points, 2 for relaxations and 12 for searches for saddles. Each new saddle that converged was followed down to its ends. Twenty random cases were searched again, harder and from another seed but with the same potentials. They gave no path that was over 0.02 eV (1%) lower. The guest may push out a host atom that stays near, but the crystal has no other defect. In a real film, grain boundaries are often much faster than the lattice.", "definitions": "A migration barrier is the highest saddle of the lowest path found on which the guest can travel without end in those directions, over its lowest form. Directions are on the conventional cell's three axes. The diffusivity is a lone interstitial's, from harmonic transition-state theory for each hop found, summed over the crystal's network of them. It counts only the guest's own vibrations, and leaves out the host's, tunnelling, recrossing, expansion, melting and changes of phase. The theory fails where a barrier is under a few kT, and an error of 0.1 eV is 0.75 decades at 400 °C. The activation energy and D₀ are those of the tangent to ln D against 1/kT. The permeability is the interstitials' steady flux times a film's thickness, with 1 bar of each named gas on one side and no guest on the other. It assumes a dilute solution, surfaces in equilibrium with the gases, and that no compound of the guest forms, so under a reactive gas it's only a coefficient, to be scaled down to the guest's real activity. A relaxation volume is the defect's swelling of the crystal at a fixed shape: the rise in the cell's pressure times its volume, over the bulk modulus for an even scaling of the perfect crystal. A free crystal's can differ much where the crystal is anisotropic or its atoms shift under pressure, and a small one even in sign. The strain energy is roughly what the even swelling would release, and hasn't been taken off.", "known_errors": "The main method was set against measurements of B, C, N or O in compounds: 1 of its activation energies was off by 8% (0.17 eV too high). That had too few cases for a verdict. Any other quantity here is unchecked. In tests, a still finer mesh moved barriers by up to 0.04 eV (3%) in eight cases, harder datasets at 600 eV by up to 0.01 eV (1%) in six, and a self-consistent density by as much in five. The fine mesh's own correction can be 0.2 eV (about 10%), so the path that the coarse one chose may not be quite the lowest. The cell's size wasn't tested. Relaxation volumes come from the coarse mesh, and were up to 12% off for five interstitials, and probably about 20% for copper's vacancy, though one doubtful test gave 50%. A hop that seemed to lie well under the highest had only one single point, which can miss its top.", "doubts": ["Some of these results are doubtful; see the notes after them."], "host": {"name": "Ta₄N₅", "structure": "rock salt with ordered vacancies on a fifth of the metal sites", "space_group": "I4/m (87)", "r²SCAN lattice constants, Å": [6.871, 6.871, 4.273], "r²SCAN bulk modulus, under a uniform stretch with no relaxation, GPa": 336, "supercell": "135 sites, about 13 Å or more from their images", "formation energy, eV per atom": {"r²SCAN": -1.24, "r²SCAN+rVV10": -1.31, "PBEsol": -1.26, "RPBE": -0.89}, "r²SCAN mean Bader charges, e": {"Ta": 2.13, "N": -1.7}}, "traps": "In r²SCAN, the N vacancy binds this guest by 3.75 eV. In r²SCAN, the Ta vacancy binds this guest by 2.06 eV. With vacancies in equilibrium, r²SCAN has at most about 10^-7 of the guests as interstitials at 400 °C. So a measured diffusivity would be that much lower, unless the guest moves faster with vacancies, which wasn't calculated. Such traps lower the effective diffusivity, but not the steady permeation by interstitials.", "values": {"migration barrier along [0 0 1], eV": {"static": {"r²SCAN": 2.18, "r²SCAN+rVV10": 2.31, "PBEsol": 2.87, "RPBE": 2.09}, "with zero-point energies": {"r²SCAN": 2.17, "r²SCAN+rVV10": 2.3, "PBEsol": 2.86, "RPBE": 2.08}}, "migration barrier in all three dimensions, eV": {"static": {"r²SCAN": 3.47, "r²SCAN+rVV10": 3.61, "PBEsol": 3.69, "RPBE": 3.17}, "with zero-point energies": {"r²SCAN": 3.43, "r²SCAN+rVV10": 3.58, "PBEsol": 3.65, "RPBE": 3.14}}, "agreement": "r²SCAN, r²SCAN+rVV10, PBEsol and RPBE put the lowest static barrier from 2.09 to 2.87 eV, a spread of 36% of r²SCAN's value. Only r²SCAN is at its own minimum and saddle, which may explain part of that.", "diffusivity in the fastest direction": {"direction, in r²SCAN at 400 °C": "along [0 0 1]", "log₁₀ D, with D in m²/s": {"100 °C": {"r²SCAN": -35.6, "r²SCAN+rVV10": -37.3, "PBEsol": -44.8, "RPBE": -34.4}, "400 °C": {"r²SCAN": -22.4, "r²SCAN+rVV10": -23.3, "PBEsol": -27.4, "RPBE": -21.7}, "800 °C": {"r²SCAN": -16.3, "r²SCAN+rVV10": -16.9, "PBEsol": -19.4, "RPBE": -15.9}}, "activation energy at 400 °C, eV": {"r²SCAN": 2.18, "r²SCAN+rVV10": 2.32, "PBEsol": 2.88, "RPBE": 2.09}, "log₁₀ D₀ at 400 °C, with D₀ in m²/s": {"r²SCAN": -6.1, "r²SCAN+rVV10": -6.0, "PBEsol": -5.9, "RPBE": -6.1}}, "diffusivity in the slowest direction": {"direction, in r²SCAN at 400 °C": "within the (0 0 1) plane", "log₁₀ D, with D in m²/s": {"100 °C": {"r²SCAN": -52.8, "r²SCAN+rVV10": -54.7, "PBEsol": -55.8, "RPBE": -48.8}, "400 °C": {"r²SCAN": -32.0, "r²SCAN+rVV10": -33.1, "PBEsol": -33.7, "RPBE": -29.8}, "800 °C": {"r²SCAN": -22.4, "r²SCAN+rVV10": -23.1, "PBEsol": -23.5, "RPBE": -21.0}}, "activation energy at 400 °C, eV": {"r²SCAN": 3.44, "r²SCAN+rVV10": 3.59, "PBEsol": 3.67, "RPBE": 3.15}, "log₁₀ D₀ at 400 °C, with D₀ in m²/s": {"r²SCAN": -6.2, "r²SCAN+rVV10": -6.2, "PBEsol": -6.2, "RPBE": -6.2}}, "log₁₀ of the permeability in the fastest direction, in atoms m⁻¹ s⁻¹": {"under B₂H₆ and H₂": {"100 °C": {"r²SCAN": -40.7, "r²SCAN+rVV10": -41.0, "PBEsol": -47.3, "RPBE": -40.2}, "400 °C": {"r²SCAN": -10.2, "r²SCAN+rVV10": -10.3, "PBEsol": -13.8, "RPBE": -9.9}, "800 °C": {"r²SCAN": 4.0, "r²SCAN+rVV10": 4.0, "PBEsol": 1.8, "RPBE": 4.2}}}}, "the lowest form, in r²SCAN": {"form": "The guest lies 1.79 Å from the nearest site, which is one of N.", "guest's nearest atoms' distances, Å": {"N": [1.48, 1.48, 1.5]}, "guest's Bader charge, e": 2.15, "guest's Bader volume, Å³": 2.2, "quanta of the guest's vibrations, meV": [74, 109, 113], "relaxation volume, Å³": 5.2, "strain energy of the fixed cell, eV": 0.02, "atoms around the guest (x y z from it, Å)": "N 0.10 -1.39 0.49; N -1.10 0.85 0.48; N 0.55 0.31 -1.36; Ta -0.18 -1.76 -1.76; Ta -2.16 -1.23 0.55; Ta -1.45 1.21 -1.73; N 0.65 0.35 2.72; N 1.28 2.48 0.54; N -2.16 -0.95 -1.60; N 2.80 -0.28 0.52; Ta 2.62 -0.31 -1.66; Ta 1.43 2.30 -1.62; Ta -0.09 -1.60 2.73; Ta -1.29 1.12 2.70; Ta -0.86 3.08 0.54; Ta 2.20 -2.37 0.52; N 1.93 -2.41 -1.60"}, "the highest saddle for travel along [0 0 1], in r²SCAN": {"on a hop in which": "the guest moves 1.28 Å", "form": "The guest is on a site of N, 0.62 Å from its centre. Site with no atom of its own within 0.7 Å: N (0.6 Å from the guest). An atom of N (1.3 Å from the guest) lies off the sites, or shares one.", "guest's nearest atoms' distances, Å": {"N": [1.27]}, "guest's Bader charge, e": 0.39, "guest's Bader volume, Å³": 7.2, "quanta of the guest's vibrations across the path, meV": [87, 193], "relaxation volume, Å³": 14.1, "strain energy of the fixed cell, eV": 0.14, "atoms around the guest (x y z from it, Å)": "N -0.54 -1.15 0.00; Ta 0.84 1.78 0.00; Ta 1.72 -1.35 0.00; Ta -2.22 0.19 0.00; N 0.42 1.61 -2.12; N 0.42 1.61 2.12; N 2.68 0.80 0.00; N -1.59 2.33 0.00; N 1.86 -1.19 -2.12; N 1.86 -1.19 2.12; Ta -1.22 -2.93 0.00; N -2.36 0.06 -2.16; N -2.36 0.06 2.16; Ta 2.51 0.94 2.17; Ta 2.51 0.94 -2.17; Ta -1.73 2.17 -2.06; Ta -1.73 2.17 2.06"}, "path": {"about": "These hops can be repeated without end, with any steps between forms that differ by under 0.35 Å, which are taken to have no barrier and aren't listed. Energies here are r²SCAN's with the quicker settings, which can be 0.1 eV or more off, over form A, which is the lowest. A form with no energy wasn't fully relaxed in DFT, and its shape may be a learned potential's.", "forms": {"A": {"energy, eV": 0.0, "form": "The guest lies 1.79 Å from the nearest site, which is one of N.", "guest's nearest atoms' distances, Å": {"N": [1.48, 1.48, 1.5]}}, "B": {"energy, eV": null, "form": "The guest lies 1.37 Å from the nearest site, which is one of N.", "guest's nearest atoms' distances, Å": {"N": [1.4, 1.49]}}, "C": {"energy, eV": null, "form": "The guest lies 0.85 Å from the nearest site, which is one of N. Site with no atom of its own within 0.7 Å: N (0.8 Å from the guest). An atom of N (1.3 Å from the guest) lies off the sites, or shares one.", "guest's nearest atoms' distances, Å": {"N": [1.31]}}}, "hops": [{"from": "A", "to": "A", "top, eV": null, "note": "No saddle was shown to join these forms. The path is a learned potential's or a straight one, which DFT checked only by single points."}, {"from": "A", "to": "B", "top, eV": null, "note": "No saddle was shown to join these forms. The path is a learned potential's or a straight one, which DFT checked only by single points."}, {"from": "B", "to": "C", "in which": "the guest moves 0.54 Å and an atom of N moves 0.52 Å", "top, eV": 2.34}, {"from": "C", "to": "C", "in which": "the guest moves 1.28 Å", "top, eV": 2.45}, {"from": "C", "to": "B", "in which": "the guest moves 0.54 Å and an atom of N moves 0.52 Å", "top, eV": 2.34}, {"from": "B", "to": "A", "top, eV": null, "note": "No saddle was shown to join these forms. The path is a learned potential's or a straight one, which DFT checked only by single points."}]}, "notes_on_the_results": {"doubts": ["The hop that limits travel in all three dimensions has no final energy, so that barrier is rougher.", "The barrier of a further direction rests on a hop that DFT checked only by single points, as no descent from a saddle confirmed it. No path was found without that hop."]}, "run_times": ["a perfect crystal, relaxed in r²SCAN in VASP, 4 runs (1 to 12 atoms): 60 to 4,619 s each on 32 vCPUs (AMD EPYC, Intel Xeon).", "a perfect crystal, relaxed in PBEsol in VASP, 3 runs (1 to 12 atoms): 65 to 3,890 s each on 32 vCPUs (AMD EPYC, Intel Xeon).", "a perfect crystal, relaxed in RPBE in VASP, 3 runs (1 to 12 atoms): 53 to 4,510 s each on 32 vCPUs (AMD EPYC).", "a perfect crystal, relaxed in r²SCAN+rVV10 in VASP, 3 runs (1 to 12 atoms): 73 to 2,811 s each on 32 vCPUs (AMD EPYC, Intel Xeon).", "a reference gas, relaxed in r²SCAN in VASP, with its vibrations, 3 runs (2 to 8 atoms): 197 to 926 s each on 16 vCPUs (AMD EPYC).", "a reference gas, relaxed in PBEsol in VASP, with its vibrations, 3 runs (2 to 8 atoms): 131 to 347 s each on 16 vCPUs (AMD EPYC).", "a reference gas, relaxed in RPBE in VASP, with its vibrations, 3 runs (2 to 8 atoms): 90 to 338 s each on 16 vCPUs (AMD EPYC).", "a reference gas, relaxed in r²SCAN+rVV10 in VASP, with its vibrations, 3 runs (2 to 8 atoms): 550 to 2,376 s each on 16 vCPUs (AMD EPYC).", "single points in r²SCAN and r²SCAN+rVV10 in VASP, with Bader charges by critic2, and r²SCAN's levels on the fine mesh, 7 runs (135 to 136 atoms): 3,514 to 18,022 s each on 32 vCPUs (AMD EPYC, Intel Xeon).", "a PBEsol single point in VASP, on the coarse mesh, 7 runs (135 to 136 atoms): 937 to 2,037 s each on 16 vCPUs (AMD EPYC).", "a RPBE single point in VASP, on the coarse mesh, 7 runs (135 to 136 atoms): 1,213 to 1,752 s each on 16 vCPUs (AMD EPYC, Intel Xeon).", "a search for forms and paths with the learned potential PET-MAD-S 1.6, which only proposes structures (136 atoms): 6,897 s on 8 vCPUs (AMD EPYC).", "a search for forms and paths with the learned potential PET-OMat-S 1.0, which only proposes structures (136 atoms): 4,116 s on 8 vCPUs (AMD EPYC).", "the choice of the next runs, with any further paths from the learned potential PET-MAD-S 1.6, 13 runs: 4 to 797 s each on 4 vCPUs (AMD EPYC, Intel Xeon).", "a r²SCAN single point in VASP, to screen a proposed structure, 102 runs (136 atoms): 553 to 2,237 s each on 16 vCPUs (AMD EPYC, Intel Xeon).", "a r²SCAN relaxation in VASP, with the guest's force constants, 2 runs (136 atoms): 3,654 to 4,228 s each on 32 vCPUs (Intel Xeon).", "a r²SCAN search for a saddle in VASP, with the guest's force constants and a descent to its ends, 9 runs (136 atoms): 2,541 to 24,862 s each on 32 vCPUs (AMD EPYC, Intel Xeon).", "a r²SCAN search for a saddle in VASP, from an elastic band, with the guest's force constants and a descent to its ends, 3 runs (136 atoms): 4,136 to 7,467 s each on 32 vCPUs (AMD EPYC, Intel Xeon).", "PBEsol single points in VASP, with and without spin, 2 runs (136 atoms): 2,477 to 2,706 s each on 16 vCPUs (AMD EPYC)."]}